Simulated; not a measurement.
{"formula": "WTeO6", "space_group": "R-3", "property": "large polarons", "method": {"name": "r²SCAN, by Fröhlich's model and Feynman's solution of it, from the band masses, the Born charges and the vibrations at Γ", "program": "dft", "known_error": "In our tests on six simple semiconductors and halides, the electrons' coupling lay within 20% of the value that follows from measurements in five (listed by Devreese, arXiv:cond-mat/0004497) and was half of it in CuCl (whose measured phonon we took from memory), and holes, edges of d or f bands and compounds of Pb, Bi or Po weren't tested."}, "notes": ["Spin–orbit coupling is left out. Where an edge is made of the levels of W or Te, other than s levels, it can change that carrier's mass severalfold, and the other values change with the mass.", "Masses are in electron masses, at the polar phonons' energy from each band edge, and α is the Fröhlich coupling. The model leaves out short-range forces, which can trap a carrier whatever its α.", "Here k is in the reciprocal vectors of the cell that is given.", "The remaining notes are on the crystal's structure and ground state.", "The gap in r²SCAN is typically 20 to 30% too narrow, by our tests."], "caution": "Some of these results are doubtful; see the notes after them.", "values": {"electron_frohlich_coupling": 1.69, "electron_polaron_binding_meV": 137, "electron_polaron_mass_m_e": 0.86, "hole_frohlich_coupling": 4.17, "hole_polaron_binding_meV": 351, "hole_polaron_mass_m_e": 11, "mean_longitudinal_polar_phonon_meV": 79}, "structure": {"cell": {"a": 5.069, "c": 13.114}, "sites": [["W", "3a", 0, 0, 0], ["Te", "3b", 0, 0, 0.5], ["O", "18f", 0.0003, 0.3964, 0.2504]], "relaxed_in": "r²SCAN", "starting_structure": "a calculated one from the Alexandria database"}, "ground_state": {"method": "r²SCAN", "program": "dft", "energy_above_hull_meV_per_atom": 22, "magnetic_order": "none"}, "notes_on_the_results": {"notes": ["ε∞ is 5.32 and ε₀ is 34.4, and 1/ε∞ − 1/ε₀, as a mean over directions, is 0.159. The longitudinal polar modes that screen most lie between 39 and 114 meV.", "Electrons, at the zone-boundary point k = (0, 0.5, 1): the conductivity mass is 0.62, and α uses ⟨√m⟩² = 0.63. Summed over the polar modes, α is 1.69, and with a mean phonon of 79 meV the length √(ħ/2mω) is 8.7 Å. The polaron is bound by 137 meV, and its mass is 0.86.", "Holes, at Γ: the conductivity mass is 3.7, and α uses ⟨√m⟩² = 3.8, over 2 bands. Summed over the polar modes, α is 4.17, and with a mean phonon of 79 meV the length √(ħ/2mω) is 3.6 Å. The polaron is bound by 351 meV, and its mass is 11. The bands' mixing, which is left out, would make the polaron heavier. By direction and band, the masses run from about 2.1 to 8.5 or more, so one mass stands for them only roughly. So heavy a carrier, with so short a length, may really be a small polaron, which this model doesn't describe."]}, "run_times": {"this_property": ["r²SCAN DFPT Γ-point phonons, permittivity and Born charges with their ground state (8 atoms, 162 k-points, further k-points of its own for the field's response): 18 s on 16 vCPUs (Intel Xeon).", "r²SCAN single point with band energies, 2 runs (8 atoms, 98 k-points): 12 s (bands at 77 k-points) and 21 s (bands at 189 k-points) on 4 vCPUs (Intel Xeon).", "Together these used 7.0 vCPU-minutes."]}}